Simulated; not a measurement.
{"formula": "FeBON", "space_group": "P4/nmm", "property": "Bader charges", "method": {"name": "r²SCAN, with Bader's analysis of the density", "program": "our DFT code", "known_error": "In our tests on over 100 crystals, our DFT code's and VASP's mean charges of an element differed by 0.01 e in the median, and by about 0.3 e at most, in perchlorates, where our DFT code's match a calculation with all the electrons."}, "notes": ["A Bader charge is not an oxidation state: in a salt it's usually smaller, and in an alloy it also counts how the atoms share the space.", "Our own script averages the atoms' charges, and gives any maximum of the density on a bond between two like atoms of a non-metal or metalloid to those atoms.", "Electrons between the atoms, as in an electride, count as an atom's unless the density has a maximum there.", "The remaining notes are on the crystal's structure and ground state.", "A non-collinear magnetic order, of which none was calculated, may be lower.", "r²SCAN can give a metal moments that are too large, or that the real one lacks, and can choose the wrong order."], "structure": {"origin_choice": 2, "cell": {"a": 3.235, "c": 6.351}, "sites": [["Fe", "2a", 0.75, 0.25, 0], ["B", "2c", 0.25, 0.25, 0.4012], ["O", "2b", 0.75, 0.25, 0.5], ["N", "2c", 0.25, 0.25, 0.1709]], "relaxed_in": "r²SCAN", "starting_structure": "a calculated one from the Open Quantum Materials Database"}, "values": {"mean_charges_e": {"Fe": 0.91, "B": 2.28, "O": -1.52, "N": -1.67}, "mean_basin_volumes_Å3": {"Fe": 9.5, "B": 1.8, "O": 10.9, "N": 11.0}}, "ground_state": {"method": "r²SCAN", "program": "our DFT code", "energy_above_hull_meV_per_atom": 812, "magnetic_order": "antiferromagnetic"}, "run_times": {"this_property": ["Our DFT code, r²SCAN single point with Bader charges (8 atoms, 1,280 k-points, spin-polarised): 68 s on 4 vCPUs (AMD EPYC)."]}}